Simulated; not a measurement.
{"formula": "NaB13C2", "space_group": "Imma", "property": "relaxed structure and formation energy", "method": {"name": "r²SCAN", "program": "dft", "known_error": "On alloys and other crystals with few anions or none in our tests, it missed measured formation enthalpies by 0.05 eV per atom and volumes by 1.5% on average. Its competing phases and elements may have used any of our builds. Put on one zero, their energies agreed within 0.13 meV per atom in nine of ten, but about one magnetic run in fifty ended in another state."}, "notes": ["A learned potential took the relaxation's first steps, and DFT finished it. No distortion of lower symmetry was looked for, except any that an order of spins or orbitals brings, so the crystal may be unstable against one.", "The hull is built from a list of measured and predicted phases of these elements, in the same method. Most of those were relaxed by a learned potential and then loosely by DFT, which in a few left the potential's cell as it was.", "A label such as B1 counts that element's sites, in the structure's order.", "The formation energy is relative to bcc Na, α-rhombohedral B and graphite.", "Our list of phases has no other structure of this formula, so none was compared.", "The gap in r²SCAN is typically 20 to 30% too narrow, by our tests."], "structure": {"cell": {"a": 5.66, "b": 10.917, "c": 8.07}, "sites": [["Na", "4e", 0, 0.25, 0.1592], ["B", "4e", 0, 0.25, 0.8551], ["B", "8h", 0, 0.0744, 0.6756], ["B", "8h", 0, 0.1661, 0.4855], ["B", "16j", 0.1608, 0.0664, 0.3407], ["B", "16j", 0.2465, 0.0717, 0.9487], ["C", "8h", 0, 0.1205, 0.8686]], "relaxed_in": "r²SCAN", "before_relaxation": {"source": "a guess, made by putting other elements into another crystal's structure, and relaxing or resizing it with learned potentials", "space_group": "Imma", "cell": {"a": 5.662, "b": 10.904, "c": 8.071}, "sites": [["Na", "4e", 0, 0.25, 0.1626], ["B", "4e", 0, 0.25, 0.856], ["B", "8h", 0, 0.0736, 0.6752], ["B", "8h", 0, 0.1662, 0.4853], ["B", "16j", 0.1608, 0.0668, 0.3406], ["B", "16j", 0.247, 0.0717, 0.9491], ["C", "8h", 0, 0.1202, 0.868]]}}, "values": {"formation_energy_eV_per_atom": -0.188, "energy_above_hull_meV_per_atom": 0, "cohesive_energy_eV_per_atom": 6.24, "band_gap_eV": 2.75, "gap_is_direct": false, "least_direct_gap_eV": 3.14, "density_g_per_cm3": 2.5, "volume_Å3_per_atom": 7.79, "magnetic_order": "none", "dimensions_of_bonding": 3, "is_polar": false, "nearest_neighbours_Å": {"B–C": 1.42, "B–B": 1.75, "Na–B": 2.45}, "neighbours": {"Na": "19 B at 2.45 to 3.20 Å, 2 C at 2.74 Å and 2 Na at 3.19 Å [6 more B at 3.78 to 3.88 Å]", "B1": "2 C at 1.42 Å (171° apart) and 1 Na at 2.45 Å", "B2": "1 C at 1.64 Å and 5 B (2 at 1.75, 2 at 1.79 and 1 at 1.83 Å)", "B3": "6 B (2 at 1.83 and 4 at 1.84 Å) and 1 Na at 2.79 Å", "B4": "6 B at 1.78 to 1.84 Å and 2 Na at 2.64 and 2.78 Å", "B5": "1 C at 1.63 Å, 5 B at 1.75 to 1.84 Å and 1 Na at 2.94 Å", "C": "4 B (1 at 1.42, 2 at 1.63 and 1 at 1.64 Å) and 1 Na at 2.74 Å"}, "lowest_mixture_of_other_formulas": [{"formula": "B4C", "space_group": "Cm", "share_of_atoms": 0.402, "formation_energy_eV_per_atom": -0.127, "structure_is_from": "the Materials Project"}, {"formula": "NaB5C", "space_group": "P4/nmm", "share_of_atoms": 0.312, "formation_energy_eV_per_atom": -0.196, "structure_is_from": "our own calculations"}, {"formula": "NaB15", "space_group": "Imma", "share_of_atoms": 0.286, "formation_energy_eV_per_atom": -0.075, "structure_is_from": "the Materials Project"}], "energy_above_that_mixture_meV_per_atom": -55}, "notes_on_the_results": {"notes": ["The relaxed crystal is itself among the listed phases, one built by analogy with a form of LiB₁₃C₂.", "No moments survive from a start with parallel spins.", "The band gap is indirect, from the zone-boundary point k = (0, 1, 0) to a point near k = (0.16, 0, 0.1). The least direct gap lies at Γ. Here k is in the reciprocal axes of the conventional cell."]}, "run_times": {"relaxation_and_ground_state": ["The learned potential PET-MAD, first guess at the structure, which DFT may not use (32 atoms): 11 s on 4 vCPUs (Intel Xeon).", "r²SCAN single point (32 atoms, 45 k-points, spin-polarised): 14 s on 4 vCPUs (AMD EPYC).", "r²SCAN single point (32 atoms, 192 k-points): 7 s on 16 vCPUs (AMD EPYC).", "r²SCAN relaxation (32 atoms, 45 k-points, 6 steps): 9 s on 16 vCPUs (AMD EPYC).", "r²SCAN single point with band energies (32 atoms, 45 k-points, bands at 66 k-points): 10 s on 16 vCPUs (AMD EPYC).", "r²SCAN single point with band energies, 2 runs (32 atoms, 45 k-points): 10 s (bands at 13 k-points) and 11 s (bands at 16 k-points) on 4 vCPUs (AMD EPYC).", "Together these used 10 vCPU-minutes."]}}